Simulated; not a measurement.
{"material": "amorphous SiO₂/largely crystalline HfO₂ with an oxide layer of 75% Tb and 25% Ca", "family": "dipole layers between amorphous silica and largely crystalline hafnia", "design": {"dopant": "Tb", "codopant": "Ca", "share": 25}, "added_cations_1e14_per_cm2": {"Ca": 1.81, "Tb": 5.44}, "method": "Learned potentials made this structure. NEP89 quenched the two films, and PET-MAD relaxed them, and then, with every mass set to 25 u, melted the middle of the stack at 5000 K, held it at 3200 K for 4.5 ps, cooled it to 1400 K in 9 ps and then to 100 K, and relaxed it. r²SCAN in our DFT code at 500 eV (PAW, Γ point, dipole correction) then relaxed it for up to 12 steps, towards 0.12 eV/Å. Atoms tagged 0 stayed where the potentials put them, and those tagged 2 moved as one body. The undoped stacks' and crystalline oxides' values were calculated beforehand in our DFT code, with the same PAW files. A threshold shift is the vacuum step of a blank, which is the same stack with a layer of HfO₂, less this stack's. The learned potential is poor for open 4f shells, so it melted Y in place of Tb, and only the DFT relaxation tells the two apart. There Tb is trivalent, with its 4f electrons held in the core, so their levels are left out of the gap.", "check_against_measurements": "This method missed its check: for six elements, differences between mean shifts were 0.32 V off, where 0.25 was allowed and predicting no change gives 0.44. That supports a large change's direction, and not its size. The other quantities are unchecked. No measured shift was compared for Ca. No measured shift was compared for Tb.", "limits": "There is no silicon channel, gate metal or fixed charge, and the layer was put at the interface by hand. The potentials have no explicit long-range electrostatics. PET-MAD's energies favour large dipoles more than r²SCAN's do, so it probably exaggerates differences between layers. The slab's free faces can set its gap. The melt's height is fixed by an assumed volume for each oxide, which the added thickness mostly repeats.", "note": "This is one small glass. Its step scatters from glass to glass by 0.6 to 1.2 V, depending on the layer, so only the mean of many is a prediction. A state's shares are as our DFT code divides it among the atoms, and another division would give other shares.", "caution": "Some of these results are doubtful; see the notes after them.", "zero_of_the_shifts": "The blank only adds HfO₂ to HfO₂, which should shift nothing, yet its vacuum step lies 0.26 ± 0.05 V from that of the stack with no layer, for an unknown cause. So the zero of these shifts is unsure by about that much, and those from the blank were mostly more negative than the measured ones.", "threshold_shift_of_all_cells_V": {"mean": -0.544, "standard_error": 0.074, "cells": 127, "mean_from_the_stack_with_no_layer": -0.282}, "r2SCAN": {"vacuum_step_hafnia_less_silica_eV": -0.816, "slab_gap_eV": 4.34, "highest_filled_state_shares": {"O": 0.96, "Si": 0.0, "Hf": 0.04, "Tb": 0.0, "Ca": 0.0}, "lowest_empty_state_shares": {"O": 0.5, "Si": 0.02, "Hf": 0.39, "Tb": 0.09, "Ca": 0.01}, "threshold_shift_V": -0.211, "largest_force_left_eV_per_angstrom": 0.811, "dopants": {"Ca": {"effective_coordination_number": 4.54, "oxygen_bond_angstrom": 2.357, "share_of_its_oxygens_on_Si": 0.67, "share_of_its_oxygens_on_Hf": 0.33}, "Tb": {"effective_coordination_number": 5.14, "oxygen_bond_angstrom": 2.275, "share_of_its_oxygens_on_Si": 0.4, "share_of_its_oxygens_on_Hf": 0.72}}, "Si_O_Si_bridges": 42, "oxygens_on_one_Si": 12, "O_O_bonds": 0}, "structure_from_the_learned_potentials": {"cell_angstrom": [10.5, 10.5, 29.0], "elements": "O Si O Si O O O O O O Si O Si O O O O Si O Si O O O Si O O Si O O O O Si Si Si O O Si O Si O O O O O O O Si Si Si O Si O Si Si O Si O O O O Si O Si Si O O O O O O Si O O Hf O O O O O O O Hf O O Hf O O Hf Hf Hf Hf O O O O O Hf O O O O O Hf O Hf Hf Hf O Hf O Hf Hf O O O Hf O Hf Hf O O O O Hf O O O O O O Hf O O Hf O O Hf O O Hf Hf O O O Tb Tb O Ca O Tb O O O Tb O O O O O Tb Ca Tb O", "tags": "1000110001011011010110111001100111110001110011100010011110000100000001001121121222111222111222112121122121211221121121122122122221122211211222111111111111111111111", "positions_angstrom": [[1.265, 2.514, 10.631], [8.499, 0.38, 6.515], [6.005, 5.307, 8.107], [9.253, 5.872, 7.05], [8.809, 2.634, 10.988], [6.978, 4.008, 10.042], [2.183, 1.842, 8.296], [8.112, 10.235, 7.958], [0.698, 2.908, 6.375], [6.337, 9.113, 9.588], [9.8, 2.844, 7.222], [9.342, 5.317, 10.362], [0.942, 1.571, 9.384], [5.594, 0.103, 7.489], [2.932, 3.65, 12.173], [8.696, 10.476, 11.11], [1.512, 9.627, 7.964], [6.301, 8.061, 10.8], [10.091, 1.973, 8.559], [9.005, 6.846, 9.915], [4.412, 4.065, 9.927], [7.318, 10.379, 5.503], [6.844, 1.162, 9.658], [3.845, 4.688, 11.326], [6.849, 1.423, 12.271], [7.854, 5.862, 6.218], [1.434, 7.113, 6.201], [8.642, 9.119, 14.055], [3.044, 8.274, 12.494], [1.994, 0.681, 5.935], [9.397, 4.352, 7.589], [10.245, 8.855, 13.953], [10.095, 9.676, 10.96], [1.416, 3.022, 12.157], [2.665, 8.402, 9.937], [6.536, 8.548, 12.306], [5.011, 2.874, 6.3], [5.503, 6.865, 6.0], [4.252, 7.87, 6.008], [7.531, 7.003, 10.606], [2.854, 5.955, 11.036], [0.894, 9.524, 14.916], [9.069, 6.907, 8.313], [4.816, 9.271, 5.292], [9.863, 8.147, 10.42], [4.89, 7.336, 10.69], [4.86, 5.351, 13.989], [2.5, 8.381, 8.356], [2.096, 2.129, 6.691], [8.59, 2.023, 6.493], [3.334, 7.503, 11.126], [5.71, 4.23, 5.719], [5.738, 3.947, 8.983], [8.3, 4.196, 10.996], [8.111, 4.688, 12.555], [7.781, 1.357, 10.984], [0.637, 0.126, 10.14], [1.685, 7.072, 7.82], [0.053, 6.23, 6.082], [9.991, 10.393, 6.209], [1.025, 9.971, 6.434], [5.039, 5.041, 12.368], [6.66, 10.376, 8.67], [6.28, 5.552, 6.506], [3.852, 8.416, 7.474], [5.303, 1.534, 5.418], [3.381, 3.003, 6.266], [5.571, 2.79, 7.845], [1.128, 8.597, 5.606], [1.567, 1.955, 13.358], [5.718, 0.02, 5.865], [2.946, 6.941, 5.515], [1.265, 5.202, 20.063], [10.214, 6.579, 19.544], [6.474, 9.218, 21.888], [8.075, 2.485, 19.841], [1.039, 0.211, 19.9], [6.472, 3.972, 21.89], [6.079, 7.922, 18.58], [8.224, 3.646, 23.701], [8.224, 8.897, 23.701], [4.722, 5.086, 22.183], [3.394, 5.127, 17.788], [2.845, 10.173, 17.814], [8.378, 3.969, 18.42], [9.973, 9.22, 21.885], [1.23, 1.203, 23.648], [8.222, 10.334, 22.175], [9.473, 3.894, 14.134], [2.983, 4.244, 19.507], [8.141, 1.297, 16.537], [9.976, 1.245, 21.694], [4.724, 1.203, 23.648], [2.97, 3.973, 21.89], [5.012, 4.032, 14.91], [1.605, 7.283, 16.432], [4.724, 10.333, 22.176], [9.595, 2.411, 17.82], [1.221, 3.643, 23.708], [4.641, 2.63, 19.215], [6.6, 0.311, 15.602], [6.473, 6.496, 21.698], [2.972, 7.749, 23.28], [4.028, 1.86, 16.439], [2.972, 2.496, 23.275], [4.619, 10.473, 16.325], [9.973, 2.499, 23.276], [8.251, 10.372, 20.007], [7.862, 8.96, 18.372], [1.219, 8.896, 23.702], [1.223, 5.084, 22.183], [9.723, 1.194, 19.486], [9.334, 10.461, 17.695], [2.976, 1.25, 21.688], [9.307, 7.936, 17.1], [2.924, 0.927, 19.393], [4.719, 3.644, 23.704], [6.554, 6.318, 19.593], [10.3, 6.262, 16.06], [9.976, 3.968, 21.889], [8.216, 1.206, 23.645], [8.423, 7.624, 19.699], [1.229, 6.456, 23.652], [1.222, 10.336, 22.175], [8.31, 5.164, 20.083], [2.978, 6.499, 21.696], [2.972, 9.224, 21.893], [9.973, 6.495, 21.698], [8.225, 6.455, 23.654], [7.02, 2.662, 17.404], [6.257, 1.421, 19.562], [6.471, 1.246, 21.689], [4.724, 8.893, 23.701], [6.474, 7.747, 23.28], [5.866, 6.569, 14.315], [9.856, 5.375, 17.921], [9.973, 7.752, 23.277], [4.746, 5.377, 20.074], [4.719, 0.118, 20.083], [6.471, 2.498, 23.273], [8.225, 5.085, 22.181], [4.723, 6.453, 23.658], [1.125, 7.835, 18.97], [1.99, 2.624, 19.035], [7.788, 6.789, 13.48], [5.121, 3.711, 17.031], [0.244, 4.02, 12.584], [2.311, 10.444, 13.071], [4.203, 8.375, 16.498], [3.282, 7.39, 18.108], [0.496, 4.476, 15.343], [3.309, 5.767, 14.293], [6.719, 5.099, 18.007], [6.792, 10.285, 13.543], [8.619, 5.478, 15.076], [6.564, 0.138, 18.039], [0.233, 9.457, 12.457], [8.818, 2.174, 14.908], [4.089, 10.09, 14.468], [3.06, 7.845, 14.724], [2.597, 3.527, 14.87], [0.72, 9.261, 17.268], [10.341, 7.242, 14.122]]}, "structure_after_r2SCAN": {"cell_angstrom": [10.5, 10.5, 29.0], "elements": "O Si O Si O O O O O O Si O Si O O O O Si O Si O O O Si O O Si O O O O Si Si Si O O Si O Si O O O O O O O Si Si Si O Si O Si Si O Si O O O O Si O Si Si O O O O O O Si O O Hf O O O O O O O Hf O O Hf O O Hf Hf Hf Hf O O O O O Hf O O O O O Hf O Hf Hf Hf O Hf O Hf Hf O O O Hf O Hf Hf O O O O Hf O O O O O O Hf O O Hf O O Hf O O Hf Hf O O O Tb Tb O Ca O Tb O O O Tb O O O O O Tb Ca Tb O", "tags": "1000110001011011010110111001100111110001110011100010011110000100000001001121121222111222111222112121122121211221121121122122122221122211211222111111111111111111111", "positions_angstrom": [[1.306, 2.307, 10.695], [8.499, 0.38, 6.515], [6.005, 5.307, 8.107], [9.253, 5.872, 7.05], [8.801, 2.608, 10.966], [6.98, 4.002, 10.029], [2.183, 1.842, 8.296], [8.112, 10.235, 7.958], [0.698, 2.908, 6.375], [6.338, 9.124, 9.616], [9.8, 2.844, 7.222], [9.36, 5.291, 10.331], [0.933, 1.499, 9.376], [5.594, 0.103, 7.489], [2.995, 3.574, 12.064], [8.6, 10.446, 11.0], [1.512, 9.627, 7.964], [6.353, 8.055, 10.816], [10.091, 1.973, 8.559], [9.01, 6.824, 9.913], [4.39, 4.076, 9.858], [7.318, 10.379, 5.503], [6.807, 1.195, 9.605], [3.874, 4.65, 11.284], [6.757, 1.474, 12.174], [7.854, 5.862, 6.218], [1.434, 7.113, 6.201], [8.5, 9.858, 14.454], [3.062, 8.261, 12.507], [1.994, 0.681, 5.935], [9.397, 4.352, 7.589], [9.964, 9.205, 14.081], [10.023, 9.676, 10.973], [1.51, 2.947, 12.167], [2.685, 8.376, 9.935], [6.681, 8.49, 12.333], [5.011, 2.874, 6.3], [5.503, 6.865, 6.0], [4.252, 7.87, 6.008], [7.52, 6.951, 10.555], [2.899, 5.941, 11.059], [0.723, 9.711, 14.996], [9.069, 6.907, 8.313], [4.816, 9.271, 5.292], [9.847, 8.104, 10.506], [4.919, 7.364, 10.761], [4.938, 5.032, 13.913], [2.5, 8.381, 8.356], [2.096, 2.129, 6.691], [8.59, 2.023, 6.493], [3.348, 7.492, 11.132], [5.71, 4.23, 5.719], [5.738, 3.947, 8.983], [8.314, 4.172, 10.959], [8.118, 4.696, 12.507], [7.742, 1.354, 10.935], [0.556, 0.035, 10.07], [1.685, 7.072, 7.82], [0.053, 6.23, 6.082], [9.991, 10.393, 6.209], [1.025, 9.971, 6.434], [5.128, 4.924, 12.28], [6.66, 10.376, 8.67], [6.28, 5.552, 6.506], [3.852, 8.416, 7.474], [5.303, 1.534, 5.418], [3.381, 3.003, 6.266], [5.571, 2.79, 7.845], [1.128, 8.597, 5.606], [1.692, 1.953, 13.437], [5.718, 0.02, 5.865], [2.946, 6.941, 5.515], [1.458, 5.016, 19.819], [10.388, 6.385, 19.332], [6.676, 9.026, 21.646], [8.344, 2.314, 19.689], [1.232, 0.011, 19.627], [6.673, 3.779, 21.647], [6.261, 7.657, 18.404], [8.426, 3.453, 23.458], [8.426, 8.705, 23.459], [4.924, 4.894, 21.941], [3.546, 4.852, 17.506], [3.05, 9.905, 17.713], [8.623, 3.749, 18.21], [10.174, 9.027, 21.642], [1.432, 1.011, 23.406], [8.424, 10.142, 21.932], [9.545, 3.89, 14.035], [3.172, 4.037, 19.279], [8.296, 1.035, 16.255], [10.178, 1.053, 21.451], [4.926, 1.011, 23.405], [3.172, 3.78, 21.648], [5.288, 3.718, 14.749], [1.786, 7.258, 16.127], [4.926, 10.141, 21.933], [9.862, 2.24, 17.614], [1.423, 3.451, 23.466], [4.832, 2.445, 19.088], [6.448, 0.725, 15.445], [6.675, 6.304, 21.456], [3.174, 7.557, 23.037], [3.962, 1.669, 16.558], [3.174, 2.304, 23.033], [4.775, 10.34, 16.374], [10.175, 2.307, 23.034], [8.354, 10.232, 19.775], [8.004, 8.762, 18.25], [1.42, 8.704, 23.46], [1.425, 4.892, 21.94], [9.918, 1.034, 19.254], [9.442, 10.304, 17.535], [3.177, 1.057, 21.445], [9.468, 7.811, 17.045], [3.155, 0.779, 19.199], [4.921, 3.451, 23.461], [6.758, 6.067, 19.367], [10.37, 6.298, 15.898], [10.178, 3.776, 21.647], [8.418, 1.014, 23.403], [8.595, 7.43, 19.562], [1.431, 6.264, 23.409], [1.424, 10.143, 21.932], [8.547, 4.961, 19.848], [3.179, 6.307, 21.453], [3.173, 9.032, 21.651], [10.174, 6.303, 21.456], [8.427, 6.263, 23.411], [7.217, 2.302, 17.428], [6.509, 1.209, 19.31], [6.673, 1.054, 21.447], [4.926, 8.701, 23.459], [6.676, 7.555, 23.038], [5.701, 6.45, 14.307], [10.033, 5.25, 17.687], [10.175, 7.559, 23.035], [4.919, 5.2, 19.804], [4.937, -0.062, 19.843], [6.673, 2.306, 23.031], [8.427, 4.893, 21.938], [4.925, 6.26, 23.415], [1.34, 7.597, 18.78], [2.133, 2.436, 18.867], [7.737, 6.689, 13.479], [5.366, 3.446, 16.882], [0.285, 3.927, 12.473], [2.22, 10.33, 13.358], [4.505, 8.231, 16.433], [3.443, 7.17, 17.958], [0.58, 4.524, 15.171], [3.38, 5.37, 14.269], [6.949, 4.842, 17.773], [6.422, 10.397, 13.491], [8.667, 5.422, 15.024], [6.59, -0.202, 17.755], [0.043, 9.606, 12.537], [8.956, 2.222, 14.856], [4.298, 9.956, 14.425], [3.638, 7.527, 14.59], [2.548, 3.397, 15.154], [0.936, 9.188, 17.217], [9.81, 7.558, 14.112]]}, "notes_on_the_results": {"known_limit": "Where our DFT code holds a lanthanide's 4f shell in the core, it uses pslibrary's PAW files with an added f projector. That projector was set by agreement with VASP, so a repeat in VASP isn't wholly independent. "}, "run_times": ["melt and quench of 2 cells with the learned potential PET-MAD, 64 runs (163 atoms): 2,043 to 5,479 s each on 4 vCPUs (AMD EPYC, Intel Xeon).", "r²SCAN relaxation in our DFT code, 127 runs (163 atoms): 131 to 1,026 s each on 16 vCPUs (AMD EPYC, Intel Xeon).", "HSE06 single point in our DFT code, 4 runs (163 atoms): 568 to 912 s each on 16 vCPUs (AMD EPYC, Intel Xeon)."]}